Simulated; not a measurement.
{"formula": "Cu3Sn", "space_group": "Cmcm", "property": "thermal expansion", "method": {"name": "the quasi-harmonic approximation to first order (Grüneisen's relation), by finite displacements in r²SCAN", "program": "The DFT code for the forces and stresses, with our own scripts for the phonons and their sums", "known_error": "In our test of r²SCAN on 24 metals, mostly elements, which left out unsettled results, the mean coefficient near 300 K was typically 10% from the measured one, and nine in ten were within 27%."}, "notes": ["Wavevectors q are in the reciprocal axes of the conventional cell. After ≡ comes the shortest equivalent one.", "The values leave out spin–orbit coupling.", "The remaining notes are on the crystal's structure and ground state.", "r²SCAN puts grey tin, the reference for Sn, about 0.1 eV per atom too far below white tin, the metal (against the real difference in Mehl et al., arXiv:2010.07168). So a metal's formation energy can be about 0.1 eV too high for each Sn atom, as our fit to measured intermetallics also finds, with a wide scatter. That changes its energy above the hull only where elemental Sn is a competing phase."], "structure": {"cell": {"a": 5.482, "b": 47.904, "c": 4.274}, "sites": [["Cu", "4c", 0, 0.0302, 0.25], ["Cu", "4c", 0, 0.1293, 0.25], ["Cu", "4c", 0, 0.2296, 0.25], ["Cu", "4c", 0, 0.3298, 0.25], ["Cu", "4c", 0, 0.4305, 0.25], ["Cu", "8g", 0.2368, 0.9844, 0.25], ["Cu", "8g", 0.244, 0.5843, 0.25], ["Cu", "8g", 0.2459, 0.6845, 0.25], ["Cu", "8g", 0.2465, 0.7845, 0.25], ["Cu", "8g", 0.2484, 0.8845, 0.25], ["Sn", "4c", 0, 0.534, 0.25], ["Sn", "4c", 0, 0.6344, 0.25], ["Sn", "4c", 0, 0.7344, 0.25], ["Sn", "4c", 0, 0.8343, 0.25], ["Sn", "4c", 0, 0.9336, 0.25]], "relaxed_in": "r²SCAN", "starting_structure": "a measured one from the Crystallography Open Database"}, "values": {"mean_linear_expansion_at_300_K_1e-6_per_K": null}, "measured": ["The measured bulk modulus is 113.8 GPa, by the pulse-echo method (quoted by Ding et al., Crystals, 2021).", "The measured heat capacity is 25.21 J/(K·mol of atoms), at room temperature (quoted by Siewert et al., NIST's database for solder properties, 2002).", "The measured linear thermal expansion is 19 × 10⁻⁶/K, at 293 K, by dilatometry, on a polycrystal (Fields et al., Metal Science of Joining, Proceedings of TMS Symposium, 1991)."], "ground_state": {"method": "r²SCAN", "program": "dft", "energy_above_hull_meV_per_atom": 31, "magnetic_order": "none"}, "notes_on_the_results": {"notes": ["The expansion isn't settled, since its wavevectors have to be checked by a finer set, which would probably take longer than a run is given here. The numbers that follow may be far off, and aren't counted as results. The phonons are frozen waves at 4 special wavevectors, in supercells of up to 80 atoms, with the crystal pulled and pushed by up to 0.8%. The wavevectors were chosen from the lattice alone, since none of the learned potentials could guide the choice.", "At 300 K the mean linear coefficient is 19.4 × 10⁻⁶/K: 26.2 along a, 17.4 along b and 14.6 along c. The mean coefficient is 15.1 at 100 K, 18.6 at 200 K, 19.7 at 400 K, 19.8 at 500 K and 20.0 at 700 K. By 1000 K its length along an axis has changed by over 1.7%, beyond which this first-order theory isn't trusted. At face value, and if the crystal stays solid, it gives 20.0 at 1000 K, 20.1 at 1300 K and an average of 19.9 from 300 to 1000 K, which isn't counted as a result. The modes and the stiffness are kept as at 0 K, so above 300 K a real crystal's coefficient usually rises further than these do.", "At 300 K the coefficient is the mean Grüneisen parameter, 2.43, times the heat capacity, 2.85 J/(K cm³), over three times the bulk modulus, 118.9 GPa by Reuss's bound, all at the volume that zero-point motion gives at 0 K. The first two multiply to the thermal pressure coefficient, by which the pressure rises at fixed volume: 6.92 MPa/K. The full quasi-harmonic approximation, which lets the crystal soften as it swells, gives 22.8 × 10⁻⁶/K, which is no surer. Here the full approximation takes each frequency as a straight line in the strain. In our test on seven cubic crystals, a fifth to a third of its rise over the first-order value came from that simplification.", "The lowest third of the modes, at 81 cm⁻¹ on average and with 69% of their kinetic energy on Cu, have a Grüneisen parameter of 2.67, and add 7.2 × 10⁻⁶/K to the mean coefficient. For the middle third (129 cm⁻¹, 80% on Cu) those are 2.38 and 6.3, and for the highest (182 cm⁻¹, 75% on Cu) 2.27 and 5.8. Each parameter may be off by 0.4 or more. No mode at these wavevectors has a negative Grüneisen parameter.", "If the cell were held, the thermal pressure would grow by 7.30 along a, 6.44 along b and 7.28 along c, in MPa/K. The compliances that turn that into strain, at the volume of 0 K, are S₁₁ = 10.5, S₂₂ = 11.2, S₃₃ = 8.50, S₁₂ = −4.00, S₁₃ = −3.41 and S₂₃ = −3.49 per TPa.", "Zero-point motion changes the static crystal's volume by +0.55%, and warming to 300 K by a further +1.33%, which makes 14.29 Å³ per atom. That takes the bulk modulus from the static crystal's 122.0 GPa to 111.0. The heat capacity at 300 K is 24.3 J/(K·mol of atoms) at constant volume, and 25.3 at constant pressure. Of each, 0.2 is the electrons'.", "The calculated modes' frequencies follow, in cm⁻¹ at the volume of 0 K, with each one's Grüneisen parameter under an even pressure in brackets. At the zone-boundary point q = (1, 0, 0) ≡ (0, 1, 0), which stands for 25.0% of the zone: 14 (2.39), 14 (1.99), 17 (1.46), 17 (1.47), 28 (3.00), 28 (3.03), 38 (2.33), 39 (2.48), 47 (1.71), 47 (1.69), 50 (2.48), 64 (3.63), 64 (3.39), 68 (1.29), 70 (3.09), 73 (2.48), 79 (1.69), 82 (2.58), 83 (2.17), 84 (2.20), 88 (2.47), 88 (2.53), 89 (1.82), 90 (1.83), 91 (1.82), 91 (2.15), 94 (3.41), 94 (3.50), 99 (2.18), 100 (3.06), 101 (3.25), 101 (1.53), 101 (3.21), 101 (1.57), 104 (2.98), 105 (2.57), 105 (2.62), 107 (2.74), 109 (2.35), 110 (1.85), 112 (2.52), 112 (1.89), 113 (1.96), 2 × 114 (1.82), 115 (2.99), 115 (2.19), 116 (2.24), 117 (2.25), 117 (2.19), 117 (2.39), 118 (2.18), 118 (2.24), 120 (2.18), 123 (2.14), 123 (2.08), 124 (2.85), 128 (2.80), 129 (2.50), 131 (2.80), 131 (2.06), 132 (2.13), 133 (2.03), 134 (3.15), 135 (2.12), 138 (2.11), 138 (2.50), 139 (2.43), 140 (2.69), 142 (2.87), 147 (2.65), 148 (2.29), 149 (2.28), 153 (2.39), 153 (2.48), 153 (2.49), 154 (2.49), 155 (2.07), 156 (2.42), 156 (2.41), 159 (2.59), 161 (2.54), 162 (2.61), 163 (2.02), 164 (2.27), 166 (2.31), 167 (2.35), 167 (2.13), 167 (2.08), 169 (2.02), 171 (1.99), 172 (1.98), 172 (1.97), 172 (2.47), 173 (1.96), 174 (2.43), 175 (2.43), 175 (2.39), 176 (2.53), 176 (2.49), 178 (2.56), 179 (2.06), 179 (2.26), 181 (2.58), 181 (2.39), 182 (2.14), 182 (2.15), 183 (2.44), 190 (2.50), 190 (2.51), 190 (2.47), 191 (2.58), 194 (2.28), 197 (2.56), 198 (2.52), 202 (1.98), 210 (2.12), 211 (2.12), 216 (2.17), 217 (2.13). At q = (1/2, 1/2, 0), which stands for 25.0% of the zone: 43 (3.43), 54 (3.01), 54 (3.11), 56 (2.87), 56 (3.00), 57 (3.22), 57 (3.44), 58 (3.25), 62 (3.52), 66 (1.41), 66 (1.63), 68 (2.51), 68 (1.43), 69 (1.65), 73 (1.46), 74 (1.63), 77 (1.44), 79 (3.22), 79 (3.27), 80 (1.56), 82 (3.75), 82 (1.33), 83 (3.51), 86 (3.96), 86 (3.79), 88 (1.98), 88 (3.98), 89 (3.52), 89 (2.11), 91 (3.91), 91 (3.69), 94 (3.38), 98 (2.55), 101 (2.40), 103 (2.46), 109 (2.35), 2 × 110 (2.94), 110 (2.39), 112 (3.14), 112 (3.09), 113 (3.15), 114 (3.13), 116 (2.95), 116 (2.44), 116 (2.40), 119 (2.44), 119 (2.84), 120 (2.44), 120 (2.42), 120 (2.40), 122 (2.45), 123 (2.53), 123 (2.47), 123 (2.37), 124 (2.48), 125 (2.40), 126 (2.38), 127 (2.48), 130 (2.54), 131 (2.40), 131 (2.47), 133 (2.37), 135 (2.36), 136 (2.31), 139 (2.22), 142 (2.35), 142 (2.36), 2 × 146 (2.38), 147 (2.33), 148 (2.11), 148 (2.34), 149 (2.37), 151 (2.36), 152 (2.08), 152 (2.31), 155 (2.34), 155 (2.37), 155 (2.15), 158 (2.19), 158 (2.09), 158 (2.14), 160 (2.27), 162 (2.28), 163 (2.36), 163 (2.18), 163 (2.35), 165 (2.38), 165 (2.29), 165 (2.25), 166 (2.11), 167 (2.28), 167 (2.33), 169 (2.33), 171 (2.24), 172 (2.27), 173 (2.36), 173 (2.38), 173 (2.13), 176 (2.44), 176 (2.30), 178 (2.10), 179 (2.37), 179 (2.48), 179 (2.31), 181 (2.42), 181 (2.46), 181 (2.47), 183 (2.30), 189 (2.16), 189 (1.97), 194 (2.14), 194 (2.08), 198 (2.14), 198 (2.12), 200 (2.15), 202 (2.13), 202 (2.14), 203 (2.08). At q = (1, 0, 1/2) ≡ (0, 1, 1/2), which stands for 25.0% of the zone: 2 × 51 (4.65), 2 × 59 (3.77), 2 × 62 (4.14), 2 × 65 (2.99), 2 × 71 (2.39), 2 × 76 (2.20), 2 × 78 (2.30), 2 × 79 (1.82), 2 × 80 (1.55), 2 × 81 (1.40), 2 × 87 (1.98), 2 × 89 (2.34), 2 × 93 (2.80), 2 × 96 (2.84), 2 × 101 (2.18), 2 × 104 (2.57), 2 × 105 (2.06), 2 × 106 (2.12), 2 × 107 (2.24), 2 × 109 (2.04), 2 × 112 (2.08), 2 × 114 (2.34), 2 × 115 (2.42), 2 × 118 (2.63), 2 × 119 (2.38), 2 × 119 (2.68), 2 × 122 (2.21), 2 × 124 (2.21), 2 × 124 (2.14), 2 × 126 (2.31), 2 × 127 (2.30), 2 × 130 (2.31), 2 × 130 (2.04), 2 × 130 (2.24), 2 × 133 (2.58), 2 × 133 (2.49), 2 × 134 (2.18), 2 × 135 (2.17), 2 × 136 (2.45), 2 × 138 (2.19), 2 × 159 (2.15), 2 × 159 (2.10), 2 × 164 (2.25), 2 × 165 (2.24), 2 × 168 (2.47), 2 × 174 (2.56), 2 × 177 (2.52), 2 × 179 (2.46), 2 × 182 (2.13), 2 × 185 (2.25), 2 × 188 (2.35), 2 × 193 (2.24), 2 × 194 (2.26), 2 × 200 (2.32), 2 × 201 (2.18), 2 × 201 (2.36), 2 × 203 (2.24), 2 × 203 (2.23), 2 × 207 (2.29), 2 × 207 (2.28). At q = (1/2, 1/2, 1/2), which stands for 25.0% of the zone: 2 × 49 (6.29), 2 × 50 (4.97), 2 × 56 (5.04), 2 × 62 (4.10), 2 × 65 (3.65), 2 × 77 (2.51), 2 × 77 (2.63), 2 × 80 (2.31), 2 × 84 (2.61), 2 × 85 (2.75), 2 × 88 (2.57), 2 × 89 (2.24), 2 × 91 (2.55), 2 × 95 (2.40), 2 × 98 (2.57), 2 × 100 (2.34), 2 × 102 (2.52), 2 × 106 (2.36), 2 × 108 (2.16), 2 × 109 (2.14), 2 × 110 (2.29), 2 × 110 (2.33), 2 × 111 (2.34), 2 × 112 (2.26), 2 × 114 (2.41), 2 × 119 (2.55), 2 × 120 (2.38), 2 × 123 (2.35), 2 × 124 (2.31), 2 × 125 (2.34), 2 × 126 (2.35), 2 × 127 (2.52), 2 × 131 (2.47), 2 × 133 (2.32), 2 × 136 (2.38), 2 × 136 (2.44), 2 × 140 (2.50), 2 × 143 (2.35), 2 × 148 (2.34), 2 × 151 (2.26), 2 × 167 (2.37), 2 × 169 (2.19), 2 × 169 (2.59), 2 × 171 (2.57), 2 × 172 (2.31), 2 × 173 (2.22), 2 × 174 (2.45), 2 × 177 (2.13), 2 × 181 (2.05), 2 × 183 (2.11), 2 × 185 (2.15), 2 × 188 (2.15), 2 × 189 (2.12), 2 × 191 (2.17), 2 × 192 (2.18), 2 × 193 (2.18), 2 × 195 (2.16), 2 × 198 (2.14), 2 × 199 (2.18), 2 × 200 (2.11).", "In DFT the crystal has no imaginary mode at the wavevectors that were calculated for these numbers, at the volume that it has at rest. The electrons are smeared by 0.25 eV, which can hide an instability that comes from states near the Fermi level. The crystal is stable throughout the zone in the learned potentials PET-MAD and PET-OMat, on structures that the potentials relaxed and DFT didn't. In a metal the axes are much less sure than their mean. Left out are defects, melting and other changes of phase, and any anharmonicity beyond the modes' shift with strain. In our test the first-order coefficient in plain r²SCAN was 15% too low for Ti, and 11% for Cu.", "A separate calculation of its harmonic spectrum, by frozen waves, found no imaginary mode at its own wavevectors."]}, "run_times": {"this_property": ["The learned potential PET-OMAD, relaxation, and quasi-harmonic phonons in supercells (40-atom unit cell): 5.0 min on 16 vCPUs (AMD EPYC).", "The learned potential PET-MAD, relaxation, and quasi-harmonic phonons in supercells (40-atom unit cell): 9.2 min on 16 vCPUs (AMD EPYC).", "The learned potential PET-OMat, relaxation, and quasi-harmonic phonons in supercells (40-atom unit cell): 5.6 min on 16 vCPUs (AMD EPYC).", "r²SCAN single point, 704 runs: from 46 s (40 atoms, 70 k-points) to 9.6 min (80 atoms, 30 k-points, 537 eV cutoff) on 16 vCPUs, summing to 54 h.", "Together these used 868 vCPU-hours."]}}